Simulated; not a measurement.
{"formula": "MnGe2F6", "space_group": "P2_1/c", "property": "relaxed structure and formation energy", "method": {"name": "r²SCAN+U (U = 1.7 eV on Mn)", "program": "dft", "known_error": "On oxides and halides with a U in our tests, it missed measured formation enthalpies by 0.03 eV per atom and volumes by 1% on average. Its competing phases and elements may have used any of our builds. Put on one zero, their energies agreed within 0.13 meV per atom in nine of ten, but about one magnetic run in fifty ended in another state."}, "notes": ["A learned potential took the relaxation's first steps, and DFT finished it. No distortion of lower symmetry was looked for, except any that an order of spins or orbitals brings, so the crystal may be unstable against one.", "The hull is built from a list of measured and predicted phases of these elements, in the same method. Most of those were relaxed by a learned potential and then loosely by DFT, which in a few left the potential's cell as it was.", "The energies of the metals with a U, and of O₂, F₂ and Cl₂, each have a shift that is fitted to measured formation enthalpies.", "In our tests on fluorides of Cr and Co, the method favoured the metal's higher valence by about 0.2 eV per metal atom, which bears on the energy above the hull.", "A label such as F1 counts that element's sites, in the structure's order.", "The formation energy is relative to Mn's fitted energy, diamond Ge and F₂'s fitted energy.", "In our tests on five chlorides and bromides, the gap in r²SCAN with a U was up to 1.5 eV too narrow. We have tested no fluoride, whose gap may be several eV too narrow.", "r²SCAN+U can choose the wrong magnetic order, or give one to a crystal that really has none."], "caution": "Some of these results are doubtful; see the notes after them.", "structure": {"cell": {"a": 5.07, "b": 5.927, "c": 10.871, "beta": 114.17}, "sites": [["Mn", "2a", 0, 0, 0], ["Ge", "4e", 0.3469, 0.1218, 0.3456], ["F", "4e", 0.2415, 0.2132, 0.1667], ["F", "4e", 0.2378, 0.096, 0.887], ["F", "4e", 0.2825, 0.7626, 0.6087]], "relaxed_in": "r²SCAN+U (U = 1.7 eV on Mn)", "before_relaxation": {"source": "a guess, made by putting other elements into another crystal's structure, and relaxing or resizing it with learned potentials", "space_group": "P2_1/c", "cell": {"a": 5.599, "b": 5.649, "c": 11.372, "beta": 118.72}, "sites": [["Mn", "2a", 0, 0, 0], ["Ge", "4e", 0.3419, 0.1016, 0.3396], ["F", "4e", 0.1663, 0.235, 0.1665], ["F", "4e", 0.1678, 0.1744, 0.894], ["F", "4e", 0.3661, 0.6887, 0.6129]]}}, "values": {"formation_energy_eV_per_atom": -2.463, "energy_above_hull_meV_per_atom": 44, "band_gap_eV": 4.35, "gap_is_direct": true, "least_direct_gap_eV": 4.35, "density_g_per_cm3": 3.5, "volume_Å3_per_atom": 16.56, "magnetic_order": "antiferromagnetic", "kind_of_order_is_decided_in_this_method": true, "net_moment_μB_per_formula_unit": 0.0, "dimensions_of_bonding": 3, "is_polar": false, "nearest_neighbours_Å": {"Ge–F": 1.87, "Mn–F": 2.12}, "neighbours": {"Mn": "6 F (4 at 2.12 and 2 at 2.14 Å) [MnF₆ octahedron, angles 84 to 96°]", "Ge": "3 F at 1.87 Å [GeF₃ trigonal pyramid]", "F1": "1 Ge at 1.87 Å and 1 Mn at 2.14 Å (Ge–F–Mn 122°)", "F2": "1 Ge at 1.87 Å and 1 Mn at 2.12 Å (Ge–F–Mn 132°)", "F3": "1 Ge at 1.87 Å and 1 Mn at 2.12 Å (Ge–F–Mn 143°)"}, "shortest_distances_of_other_pairs_Å": {"Ge–Ge": 3.39, "Mn–Ge": 3.51}, "lowest_mixture_of_other_formulas": [{"formula": "MnGeF6", "space_group": "R-3", "share_of_atoms": 0.889, "formation_energy_eV_per_atom": -2.821, "structure_is_by_analogy": true}, {"formula": "Ge", "share_of_atoms": 0.111}], "energy_above_that_mixture_meV_per_atom": 44}, "notes_on_the_results": {"notes": ["The lowest orders that were compared lie within 1 meV per magnetic atom of each other, so in this method the crystal would order only below about 10 K, if at all, unless other pairs of spins couple more strongly.", "The crystal's relaxation moved far from the starting structure.", "Through its 6 F, Mn shares corners with 6 Ge. Through its 3 F, Ge shares corners with 3 Mn.", "Another structure of this formula, one built by analogy with a form of MnGe₂O₆, in space group P2_1/c too but with its atoms arranged differently, lies 6 meV per atom above the crystal.", "Occupations of the d shells' natural orbitals, out of 1 for each spin, with U = 1.7 eV on Mn: Mn, majority 1.00 × 3, 0.99 × 2 and minority 0.07 × 2, 0.02 × 3.", "The band gap is direct, at a point near k = (0.48, 0, −0.38). Here k is in the reciprocal axes of the conventional cell."]}, "run_times": {"relaxation_and_ground_state": ["The learned potential PET-OMat, first guess at the structure, which DFT may not use (18 atoms): 11 s on 4 vCPUs (AMD EPYC).", "r²SCAN+U single point, 6 runs (18 atoms, spin-polarised): from 13 s (36 k-points, light settings) to 21 s (36 k-points) on 4 vCPUs (AMD EPYC), summing to 1.7 min.", "r²SCAN+U single point, 16 runs (spin-polarised): from 8 s (18 atoms, 36 k-points, light settings) to 25 s (18 atoms, 140 k-points) on 16 vCPUs (AMD EPYC), summing to 3.8 min.", "r²SCAN+U relaxation, 4 runs (18 atoms, 36 k-points, spin-polarised): from 10 s (2 steps) to 31 s (12 steps) on 16 vCPUs (AMD EPYC), summing to 77 s.", "r²SCAN+U single point with band energies, 3 runs (18 atoms, 140 k-points, spin-polarised): from 25 s (bands at 22 k-points) to 41 s (bands at 139 k-points) on 16 vCPUs (AMD EPYC), summing to 92 s.", "Together these used 1.9 vCPU-hours."]}}